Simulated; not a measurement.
{"formula": "Na2BaBiH", "space_group": "P4/mmm", "property": "band gap", "method": {"name": "HSE06, without phonons or spin–orbit coupling, but for the values that name the coupling", "program": "dft", "known_error": "In our tests on 27 semiconductors to which it gave under 1 eV, HSE06 missed the measured gap by 0.2 eV on average."}, "notes": ["The change that spin–orbit coupling makes to the gap is from HSE06 made self-consistent with it.", "In our tests on 16 gaps under 4 eV, HSE06 with the coupling was 0.2 eV narrower than measured on average, and it can be 1 eV narrower in an ionic crystal."], "caution": "Some of these results are doubtful; see the notes after them.", "structure": {"cell": {"a": 5.025, "c": 5.396}, "sites": [["Na", "2e", 0, 0.5, 0.5], ["Ba", "1a", 0, 0, 0], ["Bi", "1c", 0.5, 0.5, 0], ["H", "1b", 0, 0, 0.5]], "relaxed_in": "r²SCAN+rVV10", "starting_structure": "a calculated one from the Alexandria database"}, "values": {"band_gap_eV": 0.22, "gap_type": "indirect", "valence_top_at": "Z", "conduction_bottom_at": "A", "least_direct_gap_eV": 1.17, "least_direct_gap_at": "Γ", "band_gap_with_spin_orbit_eV": 0.0}, "ground_state": {"method": "r²SCAN+rVV10", "program": "dft", "energy_above_hull_meV_per_atom": 67, "band_gap_eV": 0.07, "band_gap_with_spin_orbit_eV": 0.0, "magnetic_order": "none"}, "notes_on_the_results": {"notes": ["With the coupling, any gap is under 0.05 eV.", "The remaining notes are on the crystal's structure and ground state.", "Spin–orbit coupling takes the ground state's density of states at the Fermi level from 0.00 to 0.06 per eV per atom."]}, "run_times": {"this_property": ["HSE06 single point with band energies (5 atoms, 108 k-points, bands at 5 k-points): 13 s on 16 vCPUs (Intel Xeon).", "HSE06+SOC single point with band energies (5 atoms, 108 k-points, bands at 2 k-points): 1.7 min on 16 vCPUs (Intel Xeon).", "Together these used 31 vCPU-minutes."]}}